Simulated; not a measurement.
{"formula": "Mg2Pt3O8", "space_group": "C2/m", "property": "lattice thermal conductivity", "of": {"temperature_K": 600}, "method": {"name": "the phonons' Boltzmann equation with three-phonon, four-phonon and isotope scattering, and wave-like tunnelling between branches, on forces from r²SCAN", "program": "The DFT code, phono3py 4.13 and FourPhonon 1.3, with our own scripts for the force constants", "known_error": "In our test of r²SCAN near 300 K on 44 crystals that are bonded in three dimensions, it lay typically 13% above single crystals' measured values and 50% above polycrystals', and one in ten was off by a factor of 2."}, "notes": ["The conductivity is a mean over directions, for the perfect lattice as it is at 0 K, whether or not that survives to this temperature.", "The force constants were fitted to the forces in 108 randomly displaced supercells, with Born charges found by perturbation theory with r²SCAN.", "The strongest bonds set the cubic forces' share, which says little of a loosely held atom.", "The carriers' medians are weighted by the heat that each mode carries, and that of the free path needn't be the product of the other two. These medians follow whichever modes still carry the heat, so more scattering can raise them.", "The carriers' speed along a direction is only its part that way, and the figures that name no direction are of the mean.", "Branches are counted from the lowest at each wavevector.", "The phonons' mesh has 630 wavevectors, and a listed mode's share of the heat is that of all its equivalent wavevectors together. The modes nearest Γ also stand for the longer waves that the mesh misses, so their shares, and those of the lowest frequencies, depend on the mesh.", "Tunnelling between branches is in the conductivity, and is left out of the shares of the heat and of the medians.", "The crystal is taken as perfectly ordered, and any mixing of its elements on one kind of site, as in a solid solution, would usually lower the conductivity, and greatly if their masses differ widely.", "An element's sites are numbered in the order in which the structure lists them.", "Wavevectors q are in the reciprocal axes of the conventional cell.", "The values leave out spin–orbit coupling.", "The remaining notes are on the crystal's structure and ground state.", "In our tests on compounds of Rh, Ir, Pd, Pt or Au with oxygen or a halogen, the gap in r²SCAN was typically 30 to 50% narrower than HSE06's, which may itself be too wide."], "values": {"conductivity_W_per_m_K": 13, "conductivity_by_axis_W_per_m_K": {"a": 5.4, "b": 14, "c": 18}, "isotopically_pure_conductivity_W_per_m_K": 13, "conductivity_in_100_nm_grains_W_per_m_K": 7.6, "conductivity_by_axis_within_one_100_nm_grain_W_per_m_K": {"a": 3.0, "b": 9.2, "c": 11}, "frequency_below_which_heat_is_carried_in_100_nm_grains_cm-1": {"50%": 90, "90%": 191}, "percent_of_heat_by_the_lowest_three_branches_in_100_nm_grains": 63, "lattice_thermal_diffusivity_mm2_per_s": 3.9, "isochoric_heat_capacity_MJ_per_m3_K": 3.26, "heat_carriers": {"median_free_path_nm": 48, "median_speed_km_per_s": 2.9, "median_lifetime_ps": 13, "percent_of_heat_capacity_that_carries_half_the_heat": 1.1}, "heat_carriers_along_the_best_direction": {"median_speed_km_per_s": 2.6, "median_lifetime_ps": 14, "percent_of_heat_capacity_that_carries_half_the_heat": 0.69}, "heat_carriers_along_the_worst_direction": {"median_speed_km_per_s": 2.1, "median_lifetime_ps": 28, "percent_of_heat_capacity_that_carries_half_the_heat": 0.2}, "frequency_below_which_heat_is_carried_cm-1": {"50%": 65, "90%": 163}, "percent_of_heat_by_frequency_cm-1": {"0 to 25": 9, "25 to 50": 26, "50 to 75": 22, "75 to 100": 15, "100 to 125": 7, "125 to 150": 8, "150 to 175": 7, "175 to 200": 2, "200 to 225": 1, "over 225": 4}, "percent_of_heat_by_branch": {"1": 19, "2": 32, "3": 25, "4": 5, "5": 5, "6": 7, "7 to 39": 8}, "modes_that_carry_the_most_heat": [{"branch": 3, "at": "q = (0, 0, 1/9)", "equivalent_wavevectors": 2, "frequency_cm-1": 42, "speed_km_per_s": 5.9, "lifetime_ps": 65, "percent_of_heat": 2.8}, {"branch": 3, "at": "q = (0, 1/7, 0)", "equivalent_wavevectors": 2, "frequency_cm-1": 46, "speed_km_per_s": 5.8, "lifetime_ps": 48, "percent_of_heat": 2.4}, {"branch": 2, "at": "q = (0, 1/7, 1/9)", "equivalent_wavevectors": 4, "frequency_cm-1": 35, "speed_km_per_s": 3.4, "lifetime_ps": 80, "percent_of_heat": 2.1}, {"branch": 2, "at": "q = (0, 1/7, 0)", "equivalent_wavevectors": 2, "frequency_cm-1": 24, "speed_km_per_s": 3.0, "lifetime_ps": 140, "percent_of_heat": 1.9}, {"branch": 3, "at": "q = (1/5, 0, −1/9)", "equivalent_wavevectors": 2, "frequency_cm-1": 44, "speed_km_per_s": 5.3, "lifetime_ps": 54, "percent_of_heat": 1.8}, {"branch": 3, "at": "q = (0, 1/7, 1/9)", "equivalent_wavevectors": 4, "frequency_cm-1": 60, "speed_km_per_s": 5.5, "lifetime_ps": 24, "percent_of_heat": 1.7}, {"branch": 3, "at": "q = (1/5, 1/7, −1/9)", "equivalent_wavevectors": 4, "frequency_cm-1": 62, "speed_km_per_s": 5.2, "lifetime_ps": 27, "percent_of_heat": 1.6}, {"branch": 1, "at": "q = (1/5, 1/7, 0)", "equivalent_wavevectors": 4, "frequency_cm-1": 26, "speed_km_per_s": 2.6, "lifetime_ps": 100, "percent_of_heat": 1.6}], "heat_capacity_weighted_anharmonic_linewidth_percent_of_frequency": 2.3, "cubic_forces_at_classical_thermal_displacements_percent_of_harmonic": 19, "four_phonon_percent_of_heat_carrying_phonons_scattering": 8, "tunnelling_percent_of_conductivity": 3}, "structure": {"cell": {"a": 9.634, "b": 6.03, "c": 5.297, "beta": 100.75}, "sites": [["Mg", "4i", 0.2976, 0, 0.9202], ["Pt", "2a", 0, 0, 0], ["Pt", "4h", 0, 0.2516, 0.5], ["O", "4i", 0.1046, 0, 0.3645], ["O", "4i", 0.3961, 0, 0.6274], ["O", "8j", 0.1224, 0.2276, 0.8574]], "relaxed_in": "r²SCAN", "starting_structure": "a calculated one from the Alexandria database"}, "ground_state": {"method": "r²SCAN", "program": "dft", "energy_above_hull_meV_per_atom": 35, "magnetic_order": "none"}, "notes_on_the_results": {"notes": ["The conductivity would be 8% higher without four-phonon scattering, and 1% lower in the relaxation-time approximation.", "Our own correction for the longest sound waves, which phono3py's mesh samples poorly, gives 12% of the conductivity.", "The grains' walls are taken to scatter every phonon. The conductivity in grains includes 0.38 W/(m K) of tunnelling, which was calculated again with the walls' scattering added to the modes' widths. The values by axis within one grain include tunnelling.", "Tunnelling isn't calculated again for the mean values without four-phonon scattering and with one isotope of each element, but is held at 0.38 W/(m K).", "By the fitted force constants, the lowest optical mode at Γ is 148 cm⁻¹, with 80% of its kinetic energy on Pt (55% on Pt1 and 25% on Pt2) and 18% on O (12% on O2); and the lowest mode of the waves that double the cell, at the zone-boundary point q = (1, 0, 0), is 44 cm⁻¹, moving the atoms mostly along c, with 80% of its kinetic energy on Pt (54% on Pt2 and 26% on Pt1) and 15% on O. A mode can be low because its atoms are heavy, so these shares needn't show which atom is held most loosely.", "A separate calculation of its harmonic spectrum, by frozen waves, found no imaginary mode at its own wavevectors.", "The remaining notes are on the crystal's structure and ground state.", "Another structure of this formula, one built by analogy with a form of Ca₂Pt₃O₈, in space group R-3m, lies 8 meV per atom below the crystal."]}, "run_times": {"this_property": ["Drawing of randomly displaced supercells: 2 s on 4 vCPUs (Intel Xeon).", "r²SCAN single point, 94 runs: from 7 s (52 atoms, 9 k-points) to 20 s (65 atoms, 16 k-points) on 16 vCPUs (AMD EPYC), summing to 19 min.", "r²SCAN single point, 18 runs: from 18 s (39 atoms, 9 k-points) to 27 s (52 atoms, 2×2×2 k-mesh) on 4 vCPUs (AMD EPYC), summing to 7.1 min.", "r²SCAN DFPT permittivity and Born charges with their ground state (13 atoms, 5×5×5 k-mesh, further k-points of its own for the field's response): 16 s on 16 vCPUs (AMD EPYC).", "phono3py and FourPhonon, phonon Boltzmann transport with three-phonon scattering and randomly sampled four-phonon processes, after a fit of force constants to given forces (13 atoms, 630 three-phonon q-points): 6.0 min on 16 vCPUs (Intel Xeon).", "Together these used 7.1 vCPU-hours."]}}